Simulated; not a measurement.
{"formula": "IrO2", "space_group": "P4_2/mnm", "property": "a calculation that gave no result", "of": {"calculation": "a core-hole calculation", "settings": {"element": "Ir", "functional": "hse06"}}, "method": {"name": "a core-hole calculation in HSE06, for the crystal as relaxed in r²SCAN", "program": "dft"}, "structure": {"cell": {"a": 4.487, "c": 3.162}, "sites": [["Ir", "2a", 0, 0, 0], ["O", "4f", 0.3087, 0.3087, 0]], "relaxed_in": "r²SCAN", "starting_structure": "a measured one from the Crystallography Open Database"}, "ground_state": {"method": "r²SCAN", "program": "dft", "energy_above_hull_meV_per_atom": 0, "magnetic_order": "none"}, "notes_on_the_results": {"notes": ["The DFT code gave no binding energy, since with the hole the supercell's moments or occupations changed by more than it allows for a hole."]}, "run_times": {"this_calculation": ["HSE06 single point (6 atoms, 600 k-points): 49 s on 16 vCPUs (AMD EPYC).", "HSE06 ΔSCF core-level binding energy from a ground state and a spin-polarised core-hole run, with its final state rejected (48 atoms, 75 k-points): 82 min on 32 vCPUs (AMD EPYC).", "Together these used 44 vCPU-hours."]}}